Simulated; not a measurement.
{"formula": "LuNiC2", "space_group": "Amm2", "property": "relaxed structure and ground state", "method": {"name": "PBE0", "program": "dft", "in_general": "The crystal is relaxed with density functional theory in a plane-wave PAW code, using PBE0, a hybrid functional with a quarter of exact exchange, with spin. DFT starts from a learned potential's guess (PET-MAD or PET-OMat) where that lies near the starting structure, and from the starting structure too where the guess goes far. A few collinear magnetic orders are tried wherever a moment survives, and the relaxation keeps the starting symmetry unless such an order lowers it. All this is at 0 K, for perfectly ordered crystals, without zero-point energy, spin–orbit coupling, a Hubbard U or long-range dispersion forces. Here r²SCAN relaxes each crystal first and searches its magnetic orders. PBE0 then relaxes it again on a coarser k-mesh, and its energy is corrected to the usual mesh by the change that r²SCAN shows between the two. In HSE06, where we tested it, that leaves an error of about 2 meV per atom in an insulator, and up to 20 in a metal. Where both functionals give a crystal no moments and a gap of over 0.15 eV, and r²SCAN shows that the coarser mesh displaces its structure, that is corrected in the same way.", "caveats": ["Elemental Ni's magnetic order and energy are in doubt, since its d orbitals have several states. In our tests in HSE06, a ferromagnet of lower symmetry lay 0.05 eV per atom below the cubic one that was compared."]}, "notes": ["PBE0 began from r²SCAN's result, and ran on a coarser k-mesh. Its energy is corrected to the usual mesh by the change that r²SCAN shows between the two, which in a metal leaves it uncertain by 5 to 20 meV per atom.", "Elemental Ni's magnetic order and energy are in doubt, since its d orbitals have several states. In our tests in HSE06, a ferromagnet of lower symmetry lay 0.05 eV per atom below the cubic one that was compared."], "structure": {"cell": {"a": 3.47, "b": 4.445, "c": 5.948}, "sites": [["Lu", "2a", 0, 0, 0], ["Ni", "2b", 0.5, 0, 0.3939], ["C", "4e", 0.5, 0.1534, 0.7]], "relaxed_in": "PBE0", "starting_structure": "a calculated one from the Materials Project", "before_relaxation": {"space_group": "Amm2", "cell": {"a": 3.448, "b": 4.457, "c": 5.914}, "sites": [["Lu", "2a", 0, 0, 0], ["Ni", "2b", 0.5, 0, 0.3907], ["C", "4e", 0.5, 0.1541, 0.7007]]}}, "values": {"volume_Å3_per_atom": 11.47, "density_g_per_cm3": 9.33, "formation_energy_eV_per_atom": -0.357, "band_gap_eV": 0.0, "magnetic_order": "none"}, "notes_on_the_results": {"notes": ["Relaxed LuNiC₂: space group Amm2, 4 atoms in the primitive cell, 11.47 Å³ per atom, 9.33 g/cm³", "Neighbours: Lu has 8 C (4 at 2.58 and 4 at 2.61 Å) and 6 Ni (4 at 2.89 and 2 at 2.92 Å). Ni has 4 C (2 at 1.92 and 2 at 1.94 Å) and 6 Lu (4 at 2.89 and 2 at 2.92 Å). C has 1 C at 1.36 Å, 2 Ni at 1.92 and 1.94 Å and 4 Lu (2 at 2.58 and 2 at 2.61 Å). The shortest Lu–Lu distance is 3.47 Å and Ni–Ni 3.47 Å.", "Formation energy: −0.357 eV per atom, from hcp Lu (space group P6_3/mmc, ferromagnetic in the lowest state that our search found in PBE0, unlike the real metal), fcc Ni (space group Fm-3m, antiferromagnetic in the lowest state that our search found in PBE0, unlike the real metal) and graphite (space group P6_3/mmc).", "Magnetism: no moments. No lower state with moments came from a search in r²SCAN, or from a start with high spins in PBE0.", "r²SCAN had relaxed the crystal to 11.42 Å³ per atom.", "Band gap (PBE0): none, so it is a metal."]}, "run_times": {"this_calculation": ["r²SCAN single point, 6 runs (4 atoms): from 7 s (192 k-points, spin-polarised) to 37 s (4,500 k-points) on 4 vCPUs, summing to 84 s.", "r²SCAN relaxation (4 atoms, 900 k-points, 6 steps): 19 s on 4 vCPUs (AMD EPYC).", "r²SCAN relaxation (4 atoms, 4,500 k-points, 5 steps): 17 s on 16 vCPUs (AMD EPYC).", "PBE0 single point, 3 runs (4 atoms, 9×9×9 k-mesh): from 1.7 min to 4.6 min (spin-polarised) on 16 vCPUs, summing to 11 min.", "PBE0 relaxation (4 atoms, 9×9×9 k-mesh, 6 steps): 25 min on 16 vCPUs (Intel Xeon).", "Together these used 9.7 vCPU-hours."]}}